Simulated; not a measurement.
{"formula": "Sc5InGe2", "space_group": "I4/mcm", "property": "electric field gradients and quadrupole couplings", "method": {"name": "r²SCAN", "program": "dft", "known_error": "In our tests on 74 crystals, 83 quadrupole couplings of various elements lay typically 10% from the measured ones, and within 25% four times in five, though small ones can be far off."}, "notes": ["The gradients are for atoms at rest. Vzz is the tensor's principal value of largest size. A coupling is the size of eQVzz/h, for the isotope's tabulated quadrupole moment Q (Stone, IAEA, INDC(NDS)-0833, 2021). A site's number counts its element's sites in the structure's order.", "Spin–orbit coupling is left out, which can move the gradients at and beside In. In our tests it moved some heavy elements' by next to nothing, and Bi's in Bi₂Se₃ by over half."], "caution": "Some of these results are doubtful; see the notes after them.", "values": {"sites": {"Sc1": {"Vzz_1e21_V_per_m2": 3.41, "asymmetry": 0.0, "isotope": "45Sc", "quadrupole_coupling_size_MHz": 18.1, "highest_NQR_line_MHz": 3.89}, "Sc2": {"Vzz_1e21_V_per_m2": -1.06, "asymmetry": 0.04, "isotope": "45Sc", "quadrupole_coupling_size_MHz": 5.62, "highest_NQR_line_MHz": 1.2}, "In": {"Vzz_1e21_V_per_m2": -1.03, "asymmetry": 0.0, "Vzz_axis": "along c (towards a neighbouring Sc)", "isotope": "115In", "quadrupole_coupling_size_MHz": 19.2, "highest_NQR_line_MHz": 3.19}, "Ge": {"Vzz_1e21_V_per_m2": 5.15, "asymmetry": 0.43, "isotope": "73Ge", "quadrupole_coupling_size_MHz": 24.4, "highest_NQR_line_MHz": 4.0}}}, "structure": {"cell": {"a": 7.34, "c": 12.795}, "sites": [["Sc", "4c", 0, 0, 0], ["Sc", "16l", 0.1573, 0.6573, 0.1415], ["In", "4a", 0, 0, 0.25], ["Ge", "8h", 0.3544, 0.8544, 0]], "relaxed_in": "r²SCAN", "starting_structure": "a guess, made by putting other elements into a known structure and scaling its cell"}, "ground_state": {"method": "r²SCAN", "program": "dft", "energy_above_hull_meV_per_atom": 43, "magnetic_order": "none"}, "notes_on_the_results": {"notes": ["By Löwdin's projections, In's p orbital along the axis of Vzz holds 1.06 electrons, and the two across it 1.06 each on average. These counts move charge from anions to cations, so they compare only between sites with like neighbours, and to about 0.03 electron. In our tests an imbalance of under 0.2 electron followed the gradient poorly.", "At Sc1, Sc2 and Ge, a coarser mesh of k-points may change the gradient by up to a quarter, or by 0.04 × 10²¹ V/m² where it is small."]}, "run_times": {"this_property": ["r²SCAN single point with electric field gradients (16 atoms, 600 k-points): 13 s on 16 vCPUs (AMD EPYC).", "r²SCAN single point with electric field gradients (16 atoms, 245 k-points): 20 s on 4 vCPUs (AMD EPYC).", "r²SCAN single point (16 atoms, 245 k-points): 41 s on 4 vCPUs (Intel Xeon).", "Together these used 7.5 vCPU-minutes."]}}